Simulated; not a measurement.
{"formula": "LiSnS2", "space_group": "R-3m", "property": "orbital make-up of the electronic states", "method": {"name": "r²SCAN, with Löwdin's projections of the states", "program": "our DFT code", "known_error": "In our tests on 61 crystals, our DFT code and VASP agreed within 0.05 eV on a centre and 1 point on a share nine times in ten, but another choice of orbitals often changes a share by 10 to 60% of itself, and typically moves a centre by 0.1 eV, or by 0.3 for an early metal's d and 0.7 for a metal's p."}, "notes": ["Our DFT code projects the states on free atoms' orbitals, made orthogonal by Löwdin's method, and our own script averages over energy, so counts and shares are approximate.", "A shell's centre is the mean energy of the middle 80% of its filled states, over all its element's atoms, and its marks are the means around their 10% and 90% points. Its count includes its share of the bonds, so a formally empty shell has one too.", "Energies are from the Fermi level, and states are counted down to −17 eV. A shell may have gaps between its marks, so its centre is a mean and needn't be a level. Weight in a distant band can pull a mark far out, and the centre too.", "Densities of states are of both spins, and are converged to about 5%, except beside narrow peaks and in dips. Those at the Fermi level are averaged over about 0.1 eV, so beside a steep edge they take in its tail.", "The rest of the states lies in shells that aren't named, such as most elements' outer s, or in no orbital, as between the atoms. Most metals' empty p shells aren't projected on, so their neighbours' counts and shares take in part of that weight.", "These states are calculated without spin–orbit coupling, which would split Sn 5p.", "The remaining notes are on the crystal's structure and ground state.", "A real form can lie above another if it is made at high pressure or temperature. DFT can also misrank two forms, as r²SCAN puts rutile above anatase, and hcp Co above bcc."], "caution": "The crystal's structure or ground state is in some doubt; see the notes after the results.", "structure": {"cell": {"a": 3.785, "c": 18.804}, "sites": [["Li", "3a", 0, 0, 0], ["Sn", "3b", 0, 0, 0.5], ["S", "6c", 0, 0, 0.2521]], "relaxed_in": "r²SCAN", "starting_structure": "a calculated one from the Materials Project"}, "values": {"filled_shells": {"Sn 5s": {"electrons_per_atom": 1.6, "centre_eV": -6.51, "lower_mark_eV": -11.6, "upper_mark_eV": -0.3}, "Sn 5p": {"electrons_per_atom": 1.8, "centre_eV": null, "lower_mark_eV": null, "upper_mark_eV": -3.2}, "S 3p": {"electrons_per_atom": 4.8, "centre_eV": -3.53, "lower_mark_eV": -6.4, "upper_mark_eV": -1.8}}, "states_at_the_fermi_level_per_eV_per_atom": 0.35, "mean_states_per_eV_per_atom_in_ranges_from_the_fermi_level": {"−1.5 to 0 eV": 0.17, "−0.3 to 0 eV": 0.35, "0 to 0.3 eV": 0.37, "0 to 1.5 eV": 0.17}, "shares_at_the_fermi_level_percent": {"S 3p": 56, "Sn 5s": 34, "Sn 5p": 2, "the rest": 7}, "states_at_the_fermi_level_per_eV_per_atom_of_its_element": {"Sn 5s": 0.49, "Sn 5p": 0.03, "S 3p": 0.4}}, "ground_state": {"method": "r²SCAN", "program": "our DFT code", "energy_above_hull_meV_per_atom": 97, "magnetic_order": "none"}, "notes_on_the_results": {"notes": ["Part of Sn 5p lies far down, among the s bands, which pull its lower mark down to −13.8 eV, and can pull its centre too, which comes out at −6.38 eV, so neither is given as a value.", "Within 1.5 eV of the Fermi level the density of states, per eV and atom and averaged over about 0.1 eV, is highest (0.38) at +0.20 eV. It stays above half of that from −0.62 to +0.62 eV. Within 1.5 eV of the Fermi level it is lowest (0.000) at the upper end of that range.", "The remaining notes are on the crystal's structure and ground state.", "Another structure of this formula, one from Alexandria in space group I-42m, lies 33 meV per atom below the crystal."]}, "run_times": {"this_property": ["Our DFT code, r²SCAN single point with density of states (4 atoms, 11×11×11 k-mesh, 20×20×20 k-mesh for the density of states): 8 s on 16 vCPUs (AMD EPYC)."]}}